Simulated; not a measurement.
{"formula": "Li2O2", "space_group": "P6_3/mmc", "property": "Seebeck coefficient against doping and temperature", "of": {"carriers": "electrons"}, "method": {"name": "Boltzmann equation at a constant relaxation time, on r²SCAN's bands with spin–orbit coupling", "program": "The DFT code and BoltzTraP2 26.3.1", "known_error": "In our only tests with gaps over 1 eV in r²SCAN, on three oxides and TiCoSb, whose gaps reach 2.2 eV, it fell short of all 14 measured coefficients, typically by a third."}, "notes": ["BoltzTraP2 interpolated the bands from 127 k-points that symmetry leaves distinct, and misses further points near the edges by about 1 meV.", "Each mass is that of one parabolic band with as many electrons and the same conductivity or Seebeck coefficient.", "The values without an axis are for grains of all orientations side by side.", "While one sign of carrier conducts, the coefficient depends on how the relaxation time changes with energy, and not on its length. The second set of values has scattering in proportion to the density of states, which in doped crystals missed measurements by more, nearly always falling short, and sometimes had the wrong sign.", "The highest power factor is sought among the dopings of 10¹⁷ to 10²¹ per cm³ that give the coefficient the carriers' own sign, and leave the Fermi level within 0.5 eV of the gap.", "Doping only moves the Fermi level in the static crystal's bands, which is crude at 10²¹ per cm³. Phonon drag and polarons are left out, and whether the crystal can be so doped or so heated isn't calculated.", "The remaining notes are on the crystal's structure and ground state.", "The gap in r²SCAN is typically 20 to 30% too narrow, by our tests."], "structure": {"cell": {"a": 3.112, "c": 7.595}, "sites": [["Li", "2a", 0, 0, 0], ["Li", "2c", "1/3", "2/3", 0.25], ["O", "4f", "1/3", "2/3", 0.6494]], "relaxed_in": "r²SCAN", "starting_structure": "a calculated one from the Materials Project"}, "values": {"net_doping_per_cm3": [1e+18, 1e+19, 1e+20, 1e+21], "seebeck_coefficient_microvolt_per_K": {"300 K": [-534, -337, -156, -46], "600 K": [-628, -431, -239, -88], "900 K": [-686, -488, -293, -125]}, "seebeck_coefficient_with_scattering_by_density_of_states_microvolt_per_K": {"300 K": [-480, -285, -113, -22], "600 K": [-572, -375, -186, -48], "900 K": [-626, -428, -235, -74]}, "seebeck_coefficient_by_axis_microvolt_per_K": {"a": {"300 K": [-531, -335, -153, -43], "600 K": [-624, -426, -234, -84], "900 K": [-680, -482, -287, -119]}, "c": {"300 K": [-534, -338, -156, -46], "600 K": [-630, -432, -240, -89], "900 K": [-688, -490, -295, -126]}}, "conductivity_over_relaxation_time_1e18_per_ohm_m_s": {"300 K": [0.03, 0.3, 2.9, 26], "600 K": [0.028, 0.28, 2.8, 25], "900 K": [0.027, 0.27, 2.6, 24]}, "conductivity_over_relaxation_time_by_axis_1e18_per_ohm_m_s": {"a": {"300 K": [0.011, 0.11, 1.0, 8.6], "600 K": [0.0099, 0.099, 0.97, 8.3], "900 K": [0.0092, 0.092, 0.9, 8.0]}, "c": {"300 K": [0.068, 0.68, 6.7, 60], "600 K": [0.065, 0.65, 6.4, 59], "900 K": [0.062, 0.62, 6.1, 57]}}, "fermi_level_above_the_conduction_band_bottom_eV": {"300 K": [-0.1, -0.03, 0.04, 0.24], "600 K": [-0.25, -0.13, 0.0, 0.23], "900 K": [-0.42, -0.24, -0.05, 0.21]}, "conductivity_mass_in_electron_masses": {"300 K": [0.95, 0.95, 0.97, 1.1], "600 K": [1.0, 1.0, 1.0, 1.1], "900 K": [1.1, 1.1, 1.1, 1.2]}, "seebeck_mass_in_electron_masses": {"300 K": [1.4, 1.4, 1.4, 1.5], "600 K": [1.4, 1.4, 1.4, 1.6], "900 K": [1.5, 1.5, 1.5, 1.6]}, "highest_power_factor_over_relaxation_time_1e10_W_per_m_K2_s": {"300 K": 7.2, "600 K": 21, "900 K": 38}, "doping_at_that_power_factor_per_cm3": {"300 K": 1e+20, "600 K": 5e+20, "900 K": 9e+20}, "seebeck_coefficient_at_that_power_factor_microvolt_per_K": {"300 K": -130, "600 K": -127, "900 K": -129}, "gap_of_these_bands_eV": 2.82}, "ground_state": {"method": "r²SCAN", "program": "dft", "energy_above_hull_meV_per_atom": 0, "magnetic_order": "none"}, "notes_on_the_results": {"notes": ["The bands have a gap of 2.82 eV, against a gap of 2.83 eV without spin–orbit coupling.", "Within 0.3 eV of their bottom, the conduction bands have minima at Γ (one valley)."]}, "run_times": {"this_property": ["r²SCAN+SOC single point with band energies, 2 runs (8 atoms, 192 k-points): 4 s (bands at 57 k-points) and 5 s (bands at 71 k-points) on 16 vCPUs (AMD EPYC).", "r²SCAN+SOC single point with band energies (8 atoms, 192 k-points, bands at 23 k-points): 10 s on 4 vCPUs (AMD EPYC).", "BoltzTraP2, band interpolation and Boltzmann transport (8 atoms, 5 bands, 127 irreducible k-points): 8 s on 4 vCPUs (AMD EPYC).", "BoltzTraP2, band interpolation and search for valleys (8 atoms, 5 bands, 127 irreducible k-points): 4 s on 4 vCPUs (AMD EPYC).", "Together these used 3.9 vCPU-minutes."]}}